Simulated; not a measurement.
{"material": "amorphous Hf₄₇Si₃₁Zr₁₃Mg₉ oxide", "nominal_atomic_percent": {"Hf": 16.15, "Mg": 3.09, "O": 65.64, "Si": 10.65, "Zr": 4.47}, "how_its_cells_were_made": "The learned potential PET-MAD-S 1.6 cooled 6 melts of about 99 atoms (starting temperature 3900 to 4400 K) at 86 to 97 K/ps, with its pressure corrected to DFT's, to 45% of their starting temperature, and then to 300 K in a few ps. VASP, in r²SCAN+rVV10 without spin, then relaxed each glass's atoms and volume at 0 K. Springs kept the hot anions from pairing. So fast a quench leaves more disorder than a real glass has, and the composition may really crystallise or unmix.", "cell": "Number 4 of 6. One cell's values scatter about the glass's.", "atoms_in_the_cell": {"Hf": 16, "Mg": 3, "O": 65, "Si": 10, "Zr": 5}, "structure": {"method": "A learned potential's quench, last relaxed in r²SCAN+rVV10 by our DFT code.", "cubic_cell_side_angstrom": 10.72, "positions_angstrom": {"Hf": [[0.89, 1.52, 2.81], [8.96, 9.27, 1.45], [1.67, 9.15, 1.05], [5.78, 0.16, 4.58], [0.28, 9.2, 4.02], [8.4, 3.81, 10.57], [0.89, 3.86, 10.25], [2.86, 10.22, 5.85], [5.54, 6.03, 4.75], [6.05, 3.43, 2.44], [8.73, 3.05, 7.6], [0.32, 4.08, 5.49], [2.88, 7.08, 3.3], [6.52, 8.99, 7.0], [7.04, 0.19, 10.21], [3.23, 3.65, 1.66]], "Mg": [[7.28, 7.15, 10.11], [9.0, 0.84, 5.53], [2.88, 3.69, 7.34]], "O": [[5.19, 10.38, 0.47], [6.48, 7.3, 8.29], [3.97, 1.09, 4.88], [5.41, 6.95, 0.11], [7.87, 0.29, 1.69], [2.51, 8.58, 7.24], [7.73, 5.51, 0.79], [2.45, 9.03, 9.94], [6.36, 4.91, 6.33], [2.51, 0.57, 7.48], [0.07, 7.79, 5.96], [0.48, 5.86, 0.12], [9.2, 8.96, 3.36], [0.8, 0.64, 9.6], [5.59, 9.72, 3.12], [3.36, 8.29, 1.7], [7.91, 2.91, 1.81], [1.44, 5.02, 7.04], [7.34, 10.44, 5.69], [9.1, 6.76, 9.28], [10.16, 10.09, 5.72], [0.2, 10.32, 2.01], [10.12, 3.88, 1.0], [9.78, 2.57, 5.94], [2.63, 2.44, 3.26], [6.85, 5.14, 3.29], [2.11, 3.04, 5.57], [7.36, 7.62, 2.22], [2.29, 8.53, 4.7], [9.12, 10.57, 10.25], [0.93, 7.24, 8.72], [2.84, 4.56, 10.52], [4.64, 1.98, 1.51], [8.5, 8.27, 7.02], [3.6, 6.27, 5.25], [6.84, 2.49, 7.09], [3.43, 6.73, 8.75], [9.5, 1.33, 3.5], [1.42, 0.23, 4.31], [2.67, 0.17, 1.52], [4.8, 9.65, 5.99], [1.02, 7.78, 2.55], [10.47, 9.48, 8.21], [9.3, 1.09, 7.95], [1.87, 2.79, 8.72], [9.92, 3.48, 9.21], [6.51, 10.26, 8.49], [7.63, 4.63, 8.74], [0.26, 3.52, 3.49], [4.8, 4.1, 8.35], [3.45, 1.14, 9.94], [4.42, 3.16, 6.13], [10.48, 8.32, 0.25], [1.57, 2.64, 1.02], [6.62, 7.33, 5.63], [7.3, 8.94, 0.24], [5.09, 4.4, 1.01], [4.52, 3.73, 3.75], [0.99, 5.84, 4.51], [4.9, 6.97, 3.09], [7.43, 2.16, 10.04], [9.35, 4.92, 6.62], [2.4, 5.33, 2.37], [9.28, 6.02, 2.93], [6.83, 1.75, 3.67]], "Si": [[10.08, 0.13, 8.98], [10.54, 7.05, 9.91], [3.97, 0.71, 0.71], [2.18, 1.2, 8.92], [8.15, 1.53, 2.67], [2.41, 7.98, 8.76], [3.48, 2.69, 4.71], [7.81, 6.09, 2.32], [9.96, 8.9, 6.79], [5.69, 3.6, 7.05]], "Zr": [[4.52, 5.47, 9.88], [1.82, 6.77, 6.23], [5.49, 8.43, 1.57], [0.27, 5.25, 2.41], [7.88, 6.18, 7.33]]}}, "density": {"method": "The volume that VASP's r²SCAN+rVV10 gave after the learned potential's quench.", "known_error": "It was 4% from the measured density (root mean square) in 45 oxide glasses and dense films.", "g_per_cm3": 6.34}, "thermal_conductivity": {"method": "Calculated by the harmonic theory of Allen and Feldman, in r²SCAN+rVV10 without spin, by our plane-wave PAW DFT code. That relaxed the cell's atoms again at its volume, to 0.003 eV/Å, and found its force constants by perturbation theory, at 500 eV and Γ. They were interpolated to 4×4×4 wavevectors, with the long-ranged forces of the Born charges. A mode's diffusivity sums its couplings to the others by the heat flux, and we gave that sum's delta function a Gaussian's standard deviation of 1.3 meV, which is four spacings of the lower half of the modes. The modes have Bose–Einstein statistics, and the structure is frozen at every temperature. Anharmonicity, the long free paths of sound waves, any electrons' heat and a film's interfaces are left out.", "known_error": "It usually reads low, and it failed its check on films. For about 55 bulk oxide glasses at room temperature, it gave a median 0.8 of the measured value, and 0.65 to 1.1 for eight in ten. About a quarter of those were measured as diffusivities, which we multiplied by our own heat capacities. For 19 oxide and nitride films the median was 0.8 too, but that range was 0.5 to 1.6, and it predicted the changes between one laboratory's films no better than assuming none. In–Zn and In–Ga–Zn oxides read 0.45 to 0.75, and no oxide of Hf or Zr could be checked. Other temperatures are nearly unchecked, and the cold values can be much lower still, as Si₃N₄'s was at 100 K.", "at_300_k_w_per_m_k": 0.772, "along_x_y_and_z_at_300_k_w_per_m_k": [0.816, 0.739, 0.761], "by_temperature_w_per_m_k": {"100 K": 0.372, "150 K": 0.521, "200 K": 0.632, "250 K": 0.713, "300 K": 0.772, "400 K": 0.849, "500 K": 0.895, "600 K": 0.923}}, "dielectric_response": {"method": "Perturbation theory in r²SCAN+rVV10 by our DFT code, on a shifted 2×2×2 mesh, with the ions' part from the harmonic modes at Γ. One soft mode can dominate that part in a cell.", "known_error": "These weren't themselves checked against measurements. In 356 oxide cells both constants were a median 2% above those of a method in VASP, whose static constant erred by about 25% against measured oxides. That one was 1.6 to 1.8 times too high for five of nine films with much La or Zr, and only 0.4 to 0.6 of the four highest measured constants, those of Nb₂O₅, SrTa₂O₆, LaLuO₃ and a bismuth borate.", "electronic_dielectric_constant": 3.66, "static_dielectric_constant": 13.4, "mean_born_charges_e": {"Hf": 4.76, "Mg": 2.18, "O": -2.22, "Si": 3.6, "Zr": 5.07}}, "run_times": ["r²SCAN+rVV10 relaxation, perturbation theory with a field and Allen–Feldman sums in our DFT code (99 atoms): 651 s on 16 vCPUs (AMD EPYC)."]}